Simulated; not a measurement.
{"formula": "Mg3WPd12", "space_group": "P4/mmm", "property": "orbital make-up of the electronic states", "method": {"name": "r²SCAN, with Löwdin's projections of the states", "program": "our DFT code", "known_error": "In our tests on 61 crystals, our DFT code and VASP agreed within 0.05 eV on a centre and 1 point on a share nine times in ten, but another choice of orbitals often changes a share by 10 to 60% of itself, and typically moves a centre by 0.1 eV, or by 0.3 for an early metal's d and 0.7 for a metal's p."}, "notes": ["Our DFT code projects the states on free atoms' orbitals, made orthogonal by Löwdin's method, and our own script averages over energy, so counts and shares are approximate.", "A shell's centre is the mean energy of the middle 80% of its filled states, over all its element's atoms, and its marks are the means around their 10% and 90% points. Its count includes its share of the bonds, so a formally empty shell has one too.", "Energies are from the Fermi level, and states are counted down to −12 eV, or −17 for W 5d. A shell may have gaps between its marks, so its centre is a mean and needn't be a level. Weight in a distant band can pull a mark far out, and the centre too.", "Densities of states are of both spins, and are converged to about 5%, except beside narrow peaks and in dips. Those at the Fermi level are averaged over about 0.1 eV, so beside a steep edge they take in its tail.", "The rest of the states lies in shells that aren't named, such as most elements' outer s, or in no orbital, as between the atoms. Most metals' empty p shells aren't projected on, so their neighbours' counts and shares take in part of that weight.", "These states are calculated without spin–orbit coupling, which would split W 5d."], "values": {"filled_shells": {"W 5d": {"electrons_per_atom": 4.7, "centre_eV": -3.53, "lower_mark_eV": -5.7, "upper_mark_eV": -0.6}, "Pd 4d": {"electrons_per_atom": 9.4, "centre_eV": -2.8, "lower_mark_eV": -4.8, "upper_mark_eV": -0.9}}, "states_at_the_fermi_level_per_eV_per_atom": 0.67, "mean_states_per_eV_per_atom_in_ranges_from_the_fermi_level": {"−1.5 to 0 eV": 1.16, "−0.3 to 0 eV": 0.87, "0 to 0.3 eV": 0.49, "0 to 1.5 eV": 0.46}, "shares_at_the_fermi_level_percent": {"Pd 4d": 73, "W 5d": 7, "the rest": 20}, "states_at_the_fermi_level_per_eV_per_atom_of_its_element": {"W 5d": 0.72, "Pd 4d": 0.66}}, "structure": {"cell": {"a": 3.907, "c": 15.837}, "sites": [["Mg", "1a", 0, 0, 0], ["Mg", "2g", 0, 0, 0.2484], ["W", "1b", 0, 0, 0.5], ["Pd", "1c", 0.5, 0.5, 0], ["Pd", "1d", 0.5, 0.5, 0.5], ["Pd", "2h", 0.5, 0.5, 0.2539], ["Pd", "4i", 0, 0.5, 0.1258], ["Pd", "4i", 0, 0.5, 0.3816]], "relaxed_in": "r²SCAN", "starting_structure": "a calculated one from the Alexandria database"}, "ground_state": {"method": "r²SCAN", "program": "our DFT code", "energy_above_hull_meV_per_atom": 15, "magnetic_order": "none"}, "notes_on_the_results": {"notes": ["Within 1.5 eV of the Fermi level the density of states, per eV and atom and averaged over about 0.1 eV, is highest (1.88) at −1.45 eV. Within 1.5 eV of the Fermi level it is lowest (0.38) at +0.35 eV."]}, "run_times": {"this_property": ["Our DFT code, r²SCAN single point with density of states (16 atoms, 243 k-points, 1,445-point k-mesh for the density of states): 20 s on 16 vCPUs (AMD EPYC)."]}}